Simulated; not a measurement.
{"material": "amorphous Ge₂₉S₆₄Te₇", "nominal_atomic_percent": {"Ge": 29.0, "S": 64.0, "Te": 7.0}, "how_its_cells_were_made": "A learned potential (a NEP) cooled 6 melts of about 100 atoms (starting temperature 1200 K) at 0.7 K/ps, under 0.3 GPa, and another, PET-MAD, annealed them. VASP, in r²SCAN+rVV10 without spin, then relaxed each glass's atoms and volume at 0 K. The melts were cooled under a load, which was chosen to bring six trial glasses near their measured densities. So fast a quench leaves more disorder than a real glass has, and the composition may really crystallise or unmix.", "cells": 6, "density": {"method": "The volume that VASP's r²SCAN+rVV10 gave after the learned potential's quench.", "known_error": "It was about 4% under the measured density in 32 chalcogenide glasses and films.", "g_per_cm3": 2.91}, "thermal_conductivity": {"method": "Calculated by the harmonic theory of Allen and Feldman, in r²SCAN+rVV10 without spin, by our plane-wave PAW DFT code. That relaxed each cell's atoms again at its volume, to 0.003 eV/Å, and found its force constants by perturbation theory, at 300 eV and Γ. They were interpolated to 4×4×4 wavevectors, with the long-ranged forces of the Born charges. Those forces are left out in cells 1 and 2, where the filled and empty levels at that k-point, which may be a defect's, lie within 0.5 eV, and the levels there are smeared by 0.05 eV. A mode's diffusivity sums its couplings to the others by the heat flux, and we gave that sum's delta function a Gaussian's standard deviation of 0.57 to 0.6 meV, which is four spacings of the lower half of the modes. The modes have Bose–Einstein statistics, and the structure is frozen at every temperature. Anharmonicity, the long free paths of sound waves, any electrons' heat and a film's interfaces are left out.", "known_error": "It usually reads low, and it failed its check on changes. For about 35 chalcogenide glasses and films at room temperature, it gave a median of about 0.75 of the measured value, and 0.6 to 1.15 for eight in ten. Most bulk selenides read about 0.7, as did Ge₂Sb₂Te₅, the best-measured film, while one laboratory's films and two Te-rich glasses mostly read high. It followed the changes among bulk Ge–Ga–Se glasses, but among like tellurides it did worse than assuming none. Other temperatures are unchecked, and many such glasses soften or crystallise below 600 K.", "numerical_tests": "In tests on about ten chalcogenide cells, another k-point moved the value at 300 K by up to 4%, and the recommended 500 eV by about 1% at most. Leaving out the Born charges' forces lowered it by 2 to 6%. VASP's force constants, with our own sum, gave 7% more in one cell. Twice the atoms moved GeSe₂'s by −1 ± 3%.", "at_300_k_w_per_m_k": 0.19, "its_standard_error_over_the_cells": 0.006, "by_cell_at_300_k_w_per_m_k": {"1": 0.172, "2": 0.186, "3": 0.176, "4": 0.195, "5": 0.196, "6": 0.212}, "thermal_diffusivity_at_300_k_mm2_per_s": 0.149, "by_temperature_w_per_m_k": {"100 K": 0.151, "150 K": 0.17, "200 K": 0.18, "250 K": 0.186, "300 K": 0.19, "400 K": 0.194, "500 K": 0.196, "600 K": 0.197}}, "minimum_thermal_conductivity": {"method": "Cahill and Pohl's formula, for comparison, with the speeds of sound from Voigt's averages of VASP's r²SCAN+rVV10 elastic constants. For those a learned potential proposed how the ions follow a strain.", "known_error": "It reads high. For about 35 chalcogenides, the value at 300 K was a median 1.3 times the measured one, and 1.1 to 2.1 for eight in ten. Such cells' Young's moduli average about 14% under the measured ones, so the speeds are probably a little low.", "longitudinal_and_transverse_speeds_km_per_s": [2.62, 1.44], "at_300_k_w_per_m_k": 0.32, "at_high_temperature_w_per_m_k": 0.33}, "thermodynamics": {"method": "Our harmonic sums over the same r²SCAN+rVV10 modes of our DFT code, at constant volume.", "known_error": "They weren't checked against measurements. They leave out anharmonicity, expansion, the glass transition and the configurational entropy.", "heat_capacity_j_per_g_k": {"100 K": 0.257, "150 K": 0.336, "200 K": 0.386, "250 K": 0.418, "300 K": 0.438, "400 K": 0.46, "500 K": 0.472, "600 K": 0.478}, "vibrational_entropy_at_300_k_j_per_k_and_mole_of_atoms": 31.9, "zero_point_energy_mev_per_atom": 41.2}, "vibrations": {"method": "Our sums over the same harmonic r²SCAN+rVV10 modes and Allen–Feldman diffusivities of our DFT code, with the cells pooled. A participation ratio is 1 where all atoms share a mode's energy equally.", "known_error": "They weren't checked against measurements. In four cells of various glasses, VASP's wavenumbers agreed within about 5 cm⁻¹ (root mean square). So small a cell describes the lowest band poorly, and overstates a localised mode's participation ratio.", "columns": ["per cent of the modes", "their mean diffusivity in mm²/s", "per cent of the conductivity at 300 K", "their mean participation ratio at Γ", "per cent of the infrared intensity at Γ, by the Born charges of cells 3, 4, 5 and 6"], "by_wavenumber_per_cm": {"0 to 50": [9.5, 0.421, 30.4, 0.34, 0.2], "50 to 100": [15.9, 0.245, 29.2, 0.43, 1.1], "100 to 150": [17.0, 0.152, 19.0, 0.41, 3.9], "150 to 200": [12.3, 0.09, 8.0, 0.29, 5.7], "200 to 250": [4.4, 0.029, 0.9, 0.12, 2.2], "250 to 300": [0.8, 0.005, 0.0, 0.03, 2.1], "300 to 350": [11.0, 0.036, 2.4, 0.13, 25.9], "350 to 400": [16.3, 0.072, 6.9, 0.25, 43.1], "400 to 450": [11.3, 0.053, 3.3, 0.2, 15.4], "450 to 500": [1.1, 0.0, 0.0, 0.02, 0.3], "500 to 550": [0.3, 0.0, 0.0, 0.02, 0.0]}}, "dielectric_response": {"method": "Perturbation theory in r²SCAN+rVV10 by our DFT code, on one shifted k-point, with the ions' part from the harmonic modes at Γ. One soft mode can dominate that part in a cell, so these are medians over cells 3, 4, 5 and 6.", "known_error": "These weren't checked against measurements, and defect levels in a quenched cell's gap can inflate them. In 99 chalcogenide cells the electronic constant was a median 6% above that of a method in VASP, and the static one 9%.", "electronic_dielectric_constant": 4.69, "static_dielectric_constant": 6.71, "mean_born_charges_e": {"Ge": 2.49, "S": -1.19, "Te": 0.45}}, "run_times": ["r²SCAN+rVV10 relaxation, perturbation theory and Allen–Feldman sums in our DFT code, 2 runs (100 atoms): 488 to 557 s each on 16 vCPUs (AMD EPYC).", "r²SCAN+rVV10 relaxation, perturbation theory with a field and Allen–Feldman sums in our DFT code, 4 runs (100 atoms): 601 to 795 s each on 16 vCPUs (AMD EPYC)."]}